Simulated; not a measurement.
{"formula": "LiH", "space_group": "Fm-3m", "property": "sound speeds, the Debye temperature, and rough estimates of the thermal conductivity", "method": {"name": "Christoffel's equation for sound, starting from the crystal as relaxed in r²SCAN", "program": "VASP 6.6.1", "run_in": "r²SCAN", "by_quantity": ["Debye temperature, longitudinal speed of sound, transverse speed of sound: r²SCAN, from the elastic constants"], "in_general": "The elastic constants, from strained cells in the ground state's own method, give the speeds and the Debye temperature. Cahill's model gives the conductivity of a glass, and Slack's formula a rough one for the crystal, with no scattering calculated and the anharmonicity guessed from Poisson's ratio. In our test on 51 measured crystals, with r²SCAN's elastic constants, Slack's was typically off by a factor of 2.6, either way. The ground state's own program gives the stresses. Our own scripts fit the elastic constants to them, and apply the published formulas.", "as_run": ["VASP left the PAW compensation charge out of the functional (LNOAUGXC), except in each run's rough start in PBEsol."]}, "values": {"longitudinal_sound_speed_of_a_polycrystal_in_km/s": 10.75, "shear_sound_speed_of_a_polycrystal_in_km/s": 7.34, "Debye_mean_of_the_sound_speeds_in_km/s": 7.97, "highest_sound_speed_in_any_direction_in_km/s": 11.3, "lowest_sound_speed_in_any_direction_in_km/s": 6.54, "acoustic_impedance_of_a_polycrystal_in_MRayl": 8.8, "Debye_temperature_from_the_elastic_constants_in_K": 1183, "least_lattice_thermal_conductivity_at_300_K_by_Cahill's_model_in_W/(m_K)": 1.88, "lattice_thermal_conductivity_at_300_K_by_Slack's_formula_in_W/(m_K)": 122.1}, "structure": {"cell": {"a": 4.011}, "sites": [["Li", "4a", 0, 0, 0], ["H", "4b", 0.5, 0.5, 0.5]], "relaxed_in": "r²SCAN", "starting_structure": "a measured one, of the deuterated compound, from the Crystallography Open Database"}, "notes_on_the_results": {"notes": ["Sound, from the elastic constants by VASP's r²SCAN: in a polycrystal 10.75 km/s lengthwise and 7.34 in shear, from a bulk modulus of 35.7 GPa, a shear modulus of 44.1 GPa and a density of 0.82 g/cm³. Its acoustic impedance is 8.8 MRayl.", "The three waves' speeds in km/s are 10.03, 7.93 and 7.93 along a. Over all directions they range from 6.54 to 11.30.", "Debye temperature: 1183 K, from a mean speed of 7.97 km/s, which is over the single crystal's directions and weights the slowest waves most.", "Cahill's model gives 1.88 W/(m K) at 300 K for the conductivity that its lattice would have as a glass, which is roughly the least that it could have.", "Slack's formula gives 120 W/(m K) at 300 K, for 2 atoms in the primitive cell and a Grüneisen parameter of 0.88, which is only guessed from Poisson's ratio, 0.06. No scattering of phonons was calculated.", "VASP left the PAW compensation charge out of the functional (LNOAUGXC), except in each run's rough start in PBEsol. The crystal was first relaxed again with that setting, which changed its volume by under 0.1%. This calculation doesn't test the error that LNOAUGXC itself brings.", "Each strained cell's stress is from a further run on its relaxed atoms, which was restarted until that stress changed by under 0.004 GPa."]}, "run_times": {"this_calculation": ["VASP, r²SCAN single point for the elastic constants, 4 runs (2 atoms): from 27 s (7×7×7 k-mesh, light settings) to 2.0 min (10×10×10 k-mesh, restarted until its stress was steady) on 4 vCPUs, summing to 5.2 min.", "The learned potential PET-OMat, finite-difference Hessian to precondition DFT's relaxation for the elastic constants, 3 runs (2 atoms): 2 to 16 s each on 4 vCPUs, summing to 20 s.", "VASP, r²SCAN relaxation for the elastic constants (2 atoms, 7×7×7 k-mesh, 3 steps): 68 s on 4 vCPUs (AMD EPYC).", "VASP, r²SCAN relaxation in a fixed cell for the elastic constants, 2 runs (2 atoms, 10×10×10 k-mesh, 1 step): 51 to 57 s each on 4 vCPUs (AMD EPYC).", "Together these used 34 vCPU-minutes."]}}